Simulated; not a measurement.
{"material": "P6₃/mmc Ti₂AlN(0001) on I4/mmm SrGa₄(112)", "family": "joints between two conductors", "design": {"substrate": "SrGa4", "film": "Ti2AlN", "fit": 1}, "method": "One abrupt interface between two stoichiometric slabs in vacuum, at 0 K, with the film strained to the substrate. Indices are on the axes of each space group's standard setting. Each crystal was relaxed beforehand in r²SCAN+rVV10 in VASP. The learned potential PET-MAD ranked its faces and endings, and with D3 chose the arrangement, and but for magnetic metals and some other magnets set the film's thinning and inner displacements and each slab's far face, which DFT holds as they are. r²SCAN+rVV10 in our DFT code (PAW, 480 eV, dipole correction) relaxed up to 6 Å on each side of the interface, and the same atoms of each slab alone, for up to three pairs of endings. The values are those of the pair with the highest work of separation less the cost of its two cuts, which is the potential's less what the bare slabs gain in DFT.", "check_against_measurements": {"summary": "The works were compared with published values for 30 pairs. The 6 pairs of solid elements, whose values rest on estimated surface energies, were 0.27 J/m² off (root mean square), but the 24 of a metal on a carbide, nitride or boride, mostly measured as liquid drops and then raised by 28% (the median by which the solid metals' calculated surface energies exceed their liquids' measured surface tensions), were 1.3 J/m² too high on average, and their differences hardly beat predicting none (1.15 against 1.26 J/m²). The work functions of 41 faces, nearly all of elements, were 0.31 eV off, and 0.11 eV too low on average. Works between other compounds, and the distance, are unchecked. About a fifth of the library was added after this comparison: most of its magnets, ordered alloys and semimetals, every crystal of over 24 atoms, and those with Pr, Nd or a noble gas.", "properties": {"work of separation": {"bar": "missed, with an error in a change of 1.18 J/m², against a bar of 0.45 and 1.44 for predicting no change", "least_change_taken_as_resolved": "1.45 J/m²"}, "contact potential": {"bar": "missed, with an error in a change of 0.41 eV, against a bar of 0.30 and 0.82 for predicting no change", "least_change_taken_as_resolved": "0.45 eV"}}}, "warnings": ["Nothing tests how far the two crystals would react in time, or whether this interface could be grown. Other faces, endings or oxygen contents can give very different values."], "substrate": {"formula": "SrGa4", "space_group": "I4/mmm", "lattice_lengths_A": [4.405, 4.405, 10.643], "face": "(112)", "cells_in_the_ending": 1, "outer_planes_before_relaxing": "Ga, SrGa₂ at 0.6 Å, Ga at 1.3 Å, Ga at 2.7 Å", "on_the_relaxed_bare_face": "each element's outermost atom lies at a depth of 0.0 Å for Ga and 0.4 Å for Sr", "bare_work_function_eV": 3.86}, "film": {"formula": "Ti2AlN", "space_group": "P6_3/mmc", "lattice_lengths_A": [2.975, 2.975, 13.605], "face": "(0001)", "cells_in_the_ending": 1, "outer_planes_before_relaxing": "Ti, N at 1.2 Å, Ti at 2.3 Å", "on_the_relaxed_bare_face": "each element's outermost atom lies at a depth of 0.0 Å for Ti, 1.1 Å for N and 4.5 Å for Al", "note": "The lattice lengths are the unstrained crystal's, and the bare levels the strained film's.", "bare_work_function_eV": 4.88}, "fit": "15 cells of Ti₂AlN(0001) on 3 of SrGa₄(112), with [11-20] along [1-31], in 115.2 Å² and 195 atoms; the film is strained by +2.1% and −1.9% in the plane and +0.0% along its normal", "values": {"work_of_separation_J_per_m2": 2.97, "shortest_distance_across_A": 2.56, "contact_potential_eV": 1.02}, "standard_errors": {}, "definitions": {"work_of_separation_J_per_m2": "The energy to part the interface into two relaxed slabs, with the film still strained.", "shortest_distance_across_A": "The shortest distance between an atom of the substrate and one of the film.", "contact_potential_eV": "The film's work function less the substrate's, on the bare faces that join."}, "search": ["the learned potential PET-MAD, with D3's dispersion, relaxed 32 placings of 2 pairs of endings, and has a work of separation of 3.39 J/m² for this one", "SrGa₄ ends, before relaxing and in one cell of its face, in Ga, SrGa₂ at 0.6 Å, Ga at 1.3 Å, Ga at 2.7 Å", "Ti₂AlN ends, before relaxing and in one cell of its face, in Ti, N at 1.2 Å, Ti at 2.3 Å"], "other_endings": [], "bonding": "shortest distance across 2.56 Å (Ti–Ga, the film's atom first); contacts within 1.17 times their covalent radii and 0.7 Å of both atoms' shortest: Ti–Ga 26.9 per nm² at 2.56–3.30 Å, Ti–Sr 2.6 per nm² at 3.13–3.36 Å", "structure": {"cell_A": [[6.166, 6.23, 0.0], [-12.332, 6.23, 0.0], [0.0, 0.0, 38.4]], "symbols": "Ga Sr Ga Ga Ga Ga Sr Ga Ga Ga Ga Sr Ga Ga Ga Ga Sr Ga Ga Ga Ga Sr Ga Ga Ga Ga Sr Ga Ga Ga Ga Sr Ga Ga Ga Ga Sr Ga Ga Ga Ga Sr Ga Ga Ga Ga Sr Ga Ga Ga Ga Sr Ga Ga Ga Ga Sr Ga Ga Ga Ga Sr Ga Ga Ga Ga Sr Ga Ga Ga Ga Sr Ga Ga Ga Al Ti N Ti Al Ti N Ti Al Ti N Ti Al Ti N Ti Al Ti N Ti Al Ti N Ti Al Ti N Ti Al Ti N Ti Al Ti N Ti Al Ti N Ti Al Ti N Ti Al Ti N Ti Al Ti N Ti Al Ti N Ti Al Ti N Ti Al Ti N Ti Al Ti N Ti Al Ti N Ti Al Ti N Ti Al Ti N Ti Al Ti N Ti Al Ti N Ti Al Ti N Ti Al Ti N Ti Al Ti N Ti Al Ti N Ti Al Ti N Ti Al Ti N Ti Al Ti N Ti Al Ti N Ti", "substrate_atoms": 75, "positions_from_the_learned_potential_A": [[-4.84, 9.34, 6.62], [0.04, 6.23, 7.0], [-9.23, 4.88, 7.02], [-3.06, 7.58, 7.02], [-1.16, 9.35, 7.39], [-3.62, 6.23, 9.25], [-4.74, 9.34, 9.85], [-1.66, 7.87, 9.68], [-7.83, 4.59, 9.68], [-5.89, 6.23, 10.35], [-2.07, 9.34, 11.83], [-3.15, 6.23, 12.46], [-6.23, 4.67, 12.46], [-0.06, 7.79, 12.46], [-4.23, 9.34, 13.09], [-0.5, 6.17, 14.52], [-1.58, 9.36, 15.25], [-4.72, 8.02, 15.31], [-4.74, 10.74, 15.15], [-2.73, 6.39, 15.82], [-4.73, 9.2, 18.28], [-6.14, 6.25, 17.54], [-8.82, 4.62, 18.25], [-2.55, 7.32, 18.24], [-0.63, 9.24, 18.43], [1.33, 3.11, 6.62], [-6.13, 6.23, 7.0], [3.11, 4.88, 7.02], [-9.22, 7.58, 7.02], [-7.33, 9.35, 7.39], [-9.79, 6.23, 9.25], [1.43, 3.11, 9.85], [-7.83, 7.87, 9.68], [4.5, 4.59, 9.68], [-12.05, 6.23, 10.35], [-8.24, 9.34, 11.83], [-9.31, 6.23, 12.46], [-6.23, 10.9, 12.46], [-6.23, 7.79, 12.46], [1.94, 3.12, 13.09], [-6.7, 6.3, 14.53], [-7.84, 9.33, 15.25], [1.44, 1.66, 15.18], [1.46, 4.45, 15.26], [-9.02, 6.12, 15.88], [1.51, 3.32, 18.16], [-12.19, 6.17, 17.53], [3.4, 5.25, 18.29], [-9.4, 7.4, 18.18], [-7.46, 9.09, 18.43], [-4.84, 3.11, 6.62], [-12.3, 6.23, 7.0], [-3.06, 4.88, 7.02], [3.11, 7.58, 7.02], [-1.16, 3.12, 7.39], [2.54, 6.23, 9.25], [-4.74, 3.11, 9.85], [-1.66, 1.64, 9.68], [-1.66, 4.59, 9.68], [0.28, 6.23, 10.35], [-2.07, 3.12, 11.83], [3.02, 6.23, 12.46], [-0.06, 4.67, 12.46], [-0.06, 1.56, 12.46], [-4.23, 3.12, 13.09], [5.65, 6.22, 14.53], [-1.67, 3.12, 15.22], [1.55, 7.76, 15.0], [-4.65, 4.77, 15.05], [3.43, 6.16, 15.85], [-4.85, 3.1, 16.98], [0.39, 6.33, 17.47], [-3.26, 4.77, 18.02], [-2.86, 1.83, 18.29], [-0.99, 3.67, 18.38], [-4.9, 7.97, 31.78], [-5.29, 6.29, 29.55], [-3.65, 6.71, 28.38], [-4.88, 7.95, 27.22], [-5.28, 6.29, 25.02], [-4.85, 7.95, 22.83], [-3.62, 6.72, 21.63], [-5.26, 6.32, 20.57], [-5.72, 10.88, 31.78], [-6.12, 9.2, 29.55], [-4.47, 9.62, 28.38], [-5.7, 10.86, 27.22], [-6.1, 9.19, 25.02], [-5.7, 10.87, 22.83], [-4.45, 9.64, 21.71], [-6.09, 9.21, 20.59], [-6.95, 5.9, 31.78], [-7.35, 4.22, 29.55], [-5.7, 4.63, 28.38], [-6.93, 5.88, 27.22], [-7.33, 4.21, 25.02], [-6.92, 5.89, 22.82], [-5.68, 4.65, 21.62], [-7.37, 4.29, 20.56], [-7.77, 8.8, 31.78], [-8.17, 7.13, 29.55], [-6.53, 7.54, 28.38], [-7.75, 8.78, 27.22], [-8.15, 7.12, 25.02], [-7.76, 8.78, 22.83], [-6.51, 7.55, 21.68], [-8.14, 7.13, 20.51], [3.74, 5.48, 31.78], [3.34, 3.8, 29.55], [-7.35, 10.45, 28.38], [3.76, 5.46, 27.22], [3.35, 3.79, 25.02], [3.74, 5.45, 22.82], [-7.36, 10.44, 21.69], [3.33, 3.77, 20.49], [-2.84, 10.05, 31.78], [-3.24, 8.37, 29.55], [-1.59, 8.79, 28.38], [-2.82, 10.03, 27.22], [-3.22, 8.36, 25.02], [-2.82, 10.04, 22.82], [-1.59, 8.81, 21.66], [-3.24, 8.43, 20.5], [-9.83, 6.73, 31.78], [-4.06, 11.28, 29.55], [-8.58, 5.46, 28.38], [-9.81, 6.71, 27.22], [-4.04, 11.27, 25.02], [-9.81, 6.71, 22.81], [-8.6, 5.49, 21.68], [-4.09, 11.29, 20.47], [1.68, 3.41, 31.78], [1.28, 1.73, 29.55], [-9.4, 8.37, 28.38], [1.7, 3.38, 27.22], [1.3, 1.72, 25.02], [1.69, 3.37, 22.8], [-9.4, 8.35, 21.64], [1.28, 1.7, 20.46], [0.86, 6.31, 31.78], [0.46, 4.63, 29.55], [2.11, 5.05, 28.38], [0.88, 6.29, 27.22], [0.48, 4.62, 25.02], [0.87, 6.28, 22.78], [2.1, 5.03, 21.65], [0.47, 4.59, 20.48], [-0.37, 1.33, 31.78], [5.39, 5.88, 29.55], [-11.46, 6.29, 28.38], [-0.36, 1.31, 27.22], [5.41, 5.87, 25.02], [-0.36, 1.3, 22.82], [-11.47, 6.3, 21.68], [5.36, 5.85, 20.58], [-1.2, 4.24, 31.78], [-1.59, 2.56, 29.55], [0.05, 2.97, 28.38], [-1.18, 4.22, 27.22], [-1.58, 2.55, 25.02], [-1.19, 4.21, 22.8], [0.05, 2.96, 21.65], [-1.61, 2.51, 20.57], [-2.02, 7.14, 31.78], [-2.42, 5.46, 29.55], [-0.77, 5.88, 28.38], [-2.0, 7.12, 27.22], [-2.4, 5.46, 25.02], [-2.0, 7.12, 22.8], [-0.77, 5.86, 21.63], [-2.38, 5.45, 20.44], [-3.25, 2.16, 31.78], [2.52, 6.71, 29.55], [4.16, 7.12, 28.38], [-3.23, 2.14, 27.22], [2.53, 6.7, 25.02], [-3.26, 2.14, 22.78], [4.14, 7.09, 21.68], [2.51, 6.69, 20.5], [-4.07, 5.07, 31.78], [-4.47, 3.39, 29.55], [-2.83, 3.8, 28.38], [-4.06, 5.05, 27.22], [-4.46, 3.38, 25.02], [-4.03, 5.03, 22.76], [-2.84, 3.79, 21.59], [-4.5, 3.38, 20.29], [0.04, 9.22, 31.78], [-0.36, 7.54, 29.55], [1.29, 7.96, 28.38], [0.06, 9.2, 27.22], [-0.34, 7.53, 25.02], [0.08, 9.21, 22.77], [1.27, 7.96, 21.59], [-0.41, 7.55, 20.52]], "relaxed_positions_A": [[-4.84, 9.34, 6.62], [0.04, 6.23, 7.0], [-9.23, 4.88, 7.02], [-3.06, 7.58, 7.02], [-1.16, 9.35, 7.39], [-3.62, 6.23, 9.25], [-4.74, 9.34, 9.85], [-1.66, 7.87, 9.68], [-7.83, 4.59, 9.68], [-5.89, 6.23, 10.35], [-2.07, 9.34, 11.83], [-3.15, 6.23, 12.46], [-6.23, 4.67, 12.46], [-0.06, 7.79, 12.46], [-4.23, 9.34, 13.09], [-0.48, 6.17, 14.53], [-1.53, 9.36, 15.21], [-4.71, 8.01, 15.28], [-4.74, 10.74, 15.17], [-2.73, 6.4, 15.82], [-4.76, 9.24, 18.31], [-6.15, 6.27, 17.59], [-8.84, 4.65, 18.28], [-2.59, 7.36, 18.23], [-0.64, 9.24, 18.45], [1.33, 3.11, 6.62], [-6.13, 6.23, 7.0], [3.11, 4.88, 7.02], [-9.22, 7.58, 7.02], [-7.33, 9.35, 7.39], [-9.79, 6.23, 9.25], [1.43, 3.11, 9.85], [-7.83, 7.87, 9.68], [4.5, 4.59, 9.68], [-12.05, 6.23, 10.35], [-8.24, 9.34, 11.83], [-9.31, 6.23, 12.46], [-6.23, 10.9, 12.46], [-6.23, 7.79, 12.46], [1.94, 3.12, 13.09], [-6.71, 6.3, 14.55], [-7.82, 9.33, 15.24], [1.47, 1.66, 15.22], [1.49, 4.47, 15.28], [-9.01, 6.12, 15.89], [1.51, 3.32, 18.24], [-12.2, 6.15, 17.59], [3.38, 5.22, 18.3], [-9.43, 7.34, 18.26], [-7.53, 9.11, 18.46], [-4.84, 3.11, 6.62], [-12.3, 6.23, 7.0], [-3.06, 4.88, 7.02], [3.11, 7.58, 7.02], [-1.16, 3.12, 7.39], [2.54, 6.23, 9.25], [-4.74, 3.11, 9.85], [-1.66, 1.64, 9.68], [-1.66, 4.59, 9.68], [0.28, 6.23, 10.35], [-2.07, 3.12, 11.83], [3.02, 6.23, 12.46], [-0.06, 4.67, 12.46], [-0.06, 1.56, 12.46], [-4.23, 3.12, 13.09], [5.66, 6.23, 14.54], [-1.64, 3.13, 15.22], [1.57, 7.76, 15.02], [-4.62, 4.79, 15.07], [3.45, 6.17, 15.88], [-4.85, 3.11, 17.0], [0.35, 6.34, 17.51], [-3.28, 4.79, 18.05], [-2.88, 1.82, 18.3], [-1.03, 3.7, 18.43], [-4.89, 7.96, 31.85], [-5.29, 6.28, 29.62], [-3.65, 6.7, 28.45], [-4.88, 7.94, 27.29], [-5.28, 6.27, 25.09], [-4.87, 7.95, 22.87], [-3.63, 6.72, 21.66], [-5.28, 6.32, 20.6], [-5.72, 10.87, 31.85], [-6.11, 9.19, 29.62], [-4.47, 9.6, 28.45], [-5.7, 10.85, 27.29], [-6.1, 9.18, 25.09], [-5.71, 10.86, 22.88], [-4.47, 9.64, 21.74], [-6.11, 9.21, 20.62], [-6.95, 5.89, 31.85], [-7.35, 4.21, 29.62], [-5.7, 4.62, 28.45], [-6.93, 5.86, 27.29], [-7.33, 4.2, 25.09], [-6.93, 5.88, 22.87], [-5.68, 4.63, 21.66], [-7.37, 4.29, 20.6], [-7.77, 8.79, 31.85], [-8.17, 7.11, 29.62], [-6.52, 7.53, 28.45], [-7.75, 8.77, 27.29], [-8.15, 7.1, 25.09], [-7.77, 8.77, 22.87], [-6.51, 7.55, 21.72], [-8.13, 7.13, 20.56], [3.74, 5.47, 31.85], [3.34, 3.79, 29.62], [-7.35, 10.44, 28.45], [3.76, 5.45, 27.29], [3.36, 3.78, 25.09], [3.72, 5.44, 22.88], [-7.38, 10.43, 21.73], [3.3, 3.78, 20.53], [-2.84, 10.04, 31.85], [-3.24, 8.36, 29.62], [-1.59, 8.77, 28.45], [-2.82, 10.02, 27.29], [-3.22, 8.35, 25.09], [-2.83, 10.04, 22.86], [-1.61, 8.81, 21.68], [-3.27, 8.43, 20.5], [-9.83, 6.72, 31.85], [-4.06, 11.27, 29.62], [-8.58, 5.45, 28.45], [-9.81, 6.7, 27.29], [-4.04, 11.26, 25.09], [-9.83, 6.71, 22.85], [-8.62, 5.49, 21.71], [-4.11, 11.3, 20.5], [1.68, 3.39, 31.85], [1.29, 1.71, 29.62], [-9.4, 8.36, 28.45], [1.7, 3.37, 27.29], [1.3, 1.71, 25.09], [1.68, 3.37, 22.85], [-9.42, 8.35, 21.68], [1.26, 1.7, 20.5], [0.86, 6.3, 31.85], [0.46, 4.62, 29.62], [2.11, 5.04, 28.45], [0.88, 6.28, 27.29], [0.48, 4.61, 25.09], [0.86, 6.28, 22.82], [2.08, 5.03, 21.68], [0.45, 4.59, 20.51], [-0.37, 1.32, 31.85], [5.4, 5.87, 29.62], [-11.46, 6.28, 28.45], [-0.35, 1.3, 27.29], [5.41, 5.86, 25.09], [-0.37, 1.3, 22.87], [-11.48, 6.29, 21.71], [5.35, 5.85, 20.63], [-1.19, 4.22, 31.85], [-1.59, 2.54, 29.62], [0.05, 2.96, 28.45], [-1.18, 4.2, 27.29], [-1.58, 2.54, 25.09], [-1.21, 4.21, 22.83], [0.04, 2.95, 21.69], [-1.62, 2.48, 20.6], [-2.02, 7.13, 31.85], [-2.41, 5.45, 29.62], [-0.77, 5.87, 28.45], [-2.0, 7.11, 27.29], [-2.4, 5.44, 25.09], [-2.02, 7.12, 22.83], [-0.78, 5.85, 21.67], [-2.39, 5.45, 20.47], [-3.25, 2.15, 31.85], [2.52, 6.7, 29.62], [4.16, 7.11, 28.45], [-3.23, 2.13, 27.29], [2.53, 6.69, 25.09], [-3.28, 2.14, 22.83], [4.12, 7.08, 21.72], [2.49, 6.68, 20.52], [-4.07, 5.05, 31.85], [-4.47, 3.38, 29.62], [-2.82, 3.79, 28.45], [-4.05, 5.03, 27.29], [-4.45, 3.37, 25.09], [-4.05, 5.03, 22.82], [-2.85, 3.78, 21.62], [-4.51, 3.37, 20.33], [0.04, 9.21, 31.85], [-0.36, 7.53, 29.62], [1.29, 7.94, 28.45], [0.06, 9.19, 27.29], [-0.34, 7.52, 25.09], [0.07, 9.21, 22.82], [1.26, 7.96, 21.62], [-0.42, 7.54, 20.55]], "largest_force_eV_per_A": 0.015}, "run_times": ["structure search with the learned potential PET-MAD and D3 (195 atoms): 258 s on 16 vCPUs (AMD EPYC).", "r²SCAN+rVV10 relaxation of a slab in our DFT code, 3 runs (75 to 195 atoms): 84 to 473 s each on 16 vCPUs (AMD EPYC).", "r²SCAN+rVV10 single point of a slab in our DFT code (195 atoms): 354 s on 60 vCPUs (Intel Xeon).", "r²SCAN+rVV10 single point of a slab in our DFT code, 2 runs (75 to 120 atoms): 90 to 231 s each on 16 vCPUs (AMD EPYC)."]}